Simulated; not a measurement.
{"formula": "Ag8Au2Zn", "space_group": "C2/m", "property": "Mössbauer parameters", "of": {"nucleus": "197Au"}, "method": {"name": "r²SCAN", "program": "dft", "known_error": "Those of linear gold(I) were 11 to 38% too small, and those of square-planar gold(III) up to 1.9 mm/s off, most of all where the measured one is near zero."}, "notes": ["Spin–orbit coupling is left out, which can move the gradients at and beside Au. In our tests it moved some heavy elements' by next to nothing, and Bi's in Bi₂Se₃ by over half.", "Where the asymmetry is near 1, the signs and Vzz's axis say little."], "values": {"sites": {"Au": {"isomer_shift_mm_per_s": null, "quadrupole_splitting_mm_per_s": -0.23, "Vzz_1e21_V_per_m2": -1.95, "asymmetry": 0.89, "Vzz_axis": "at 48° to its shortest bond (to Ag)"}}}, "structure": {"cell": {"a": 14.7, "b": 4.102, "c": 6.432, "beta": 104.97}, "sites": [["Ag", "4i", 0.0893, 0, 0.4479], ["Ag", "4i", 0.1798, 0, 0.9099], ["Ag", "4i", 0.3657, 0, 0.8218], ["Ag", "4i", 0.4552, 0, 0.2685], ["Au", "4i", 0.2741, 0, 0.3631], ["Zn", "2a", 0, 0, 0]], "relaxed_in": "r²SCAN", "starting_structure": "a calculated one from the Alexandria database"}, "ground_state": {"method": "r²SCAN", "program": "dft", "energy_above_hull_meV_per_atom": 31, "magnetic_order": "none"}, "notes_on_the_results": {"notes": ["The parameters are for atoms at rest. Velocities are for the γ ray of 77.3 keV. The splitting has the sign of eQVzz, for the ground level's tabulated quadrupole moment Q of +547 mb (Stone, IAEA, INDC(NDS)-0833, 2021).", "At Au the isomer shift comes out as +1.15 mm/s.", "At Au, a coarser mesh of k-points changes the quadrupole splitting by 0.04 mm/s.", "By Löwdin's projections in the DFT code, Au's d orbitals hold 9.81 electrons, and dxy + dx²−y² − (dxz + dyz)/2 − dz² is 0.00, with z along the axis of Vzz. These counts move charge from anions to cations, so they compare only between sites with like neighbours, and to about 0.03 electron. A positive imbalance makes Vzz more positive, but uneven p orbitals, which aren't counted, often outweigh it.", "The isomer shift is against a source in Pt, from the density at the nucleus by a straight line that is fitted to the measured shifts of 12 sites. It misses those by nearly a fifth of their range, so the shift isn't given as a value."]}, "run_times": {"this_property": ["r²SCAN single point with electric field gradients (11 atoms, 1,080 k-points): 35 s on 16 vCPUs (Intel Xeon).", "r²SCAN single point with electric field gradients on a coarser k-mesh as a check (11 atoms, 540 k-points): 28 s on 4 vCPUs (Intel Xeon).", "r²SCAN single point (11 atoms, 540 k-points): 24 s on 16 vCPUs (AMD EPYC).", "Together these used 18 vCPU-minutes."]}}